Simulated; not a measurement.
{"formula": "Ca2MnTaO6", "space_group": "P2_1/c", "property": "refractive index and optical absorption", "method": {"name": "r²SCAN+U by independent particles, moved to HSE06's gap, without excitons, local fields, phonons or spin–orbit coupling", "program": "dft", "known_error": "We have no test on magnets, and in our tests on 54 other crystals with direct gaps over 1.2 eV, it missed the refractive index measured below the gap by 3% on average."}, "notes": ["HSE06 can hold up moments and open a false gap in a compound that is really a metal, as many with one d electron or a mixed valence are.", "The onsets share the error of HSE06's gap. In our tests on 44 magnetic insulators of 3d metals, HSE06 missed the measured gap, mostly an edge of absorption, by 0.7 eV on average, and was usually too wide.", "The remaining notes are on the crystal's structure and ground state.", "In our tests on oxides, the gap in r²SCAN with a U missed measured ones by 0.5 eV on average, and was about as often too wide as too narrow.", "r²SCAN+U can choose the wrong magnetic order, or give one to a crystal that really has none."], "caution": "Some of these results are doubtful; see the notes after them.", "values": {"refractive_index_at_long_wavelengths": 2.12, "electronic_permittivity": 4.51, "refractive_index_at_589_nm": 2.24, "refractive_index_at_589_nm_by_polarisation": {"at 9° from c": 2.18, "at 47° from a": 2.26, "at 39° from b": 2.27}, "birefringence_at_long_wavelengths": 0.059, "birefringence_at_589_nm": 0.086, "abbe_number": null, "onset_of_direct_absorption_at_1_per_μm_eV": 2.47, "onset_above_band_gap_eV": 0.57, "onset_of_direct_absorption_at_10_per_μm_eV": 4.15, "direct_absorption_at_589_nm_per_μm": 0, "efficiency_of_an_ideal_solar_cell_0.5_μm_thick_by_direct_absorption_percent": 8.9}, "structure": {"cell": {"a": 5.49, "b": 5.643, "c": 9.353, "beta": 126.36}, "sites": [["Ca", "4e", 0.2404, 0.0505, 0.7498], ["Mn", "2a", 0, 0, 0], ["Ta", "2d", 0.5, 0, 0.5], ["O", "4e", 0.163, 0.1955, 0.4546], ["O", "4e", 0.2596, 0.7109, 0.4538], ["O", "4e", 0.3302, 0.0273, 0.2432]], "relaxed_in": "r²SCAN+U (U = 1.7 eV on Mn)", "starting_structure": "a guess, made by putting other elements into a known structure and scaling its cell"}, "ground_state": {"method": "r²SCAN+U", "program": "dft", "energy_above_hull_meV_per_atom": 6, "magnetic_order": "antiferromagnetic"}, "notes_on_the_results": {"notes": ["Every transition is moved up by 1.44 eV, which makes the least direct gap 2.45 eV, as in HSE06. The band gap in HSE06 is 1.90 eV, and without phonons nothing is absorbed between the two.", "The transition across r²SCAN+U's least direct gap is weak: its Kane energy 2|p|²/m is 0.07 eV, as a mean over polarisations. That is summed over the 2 transitions within about 0.03 eV of the lowest. No transition at that point up to 3.0 eV higher has a mean Kane energy of 1 eV.", "Some polarisation reaches 1 per μm at 2.45 eV, and at 2.83 eV all of them do, a spread of 0.38 eV. The first polarisation lies at 38° from b and the last perpendicular to the ab plane, 90° apart.", "Up to 9 eV, the mean ε₂, smoothed by 0.1 eV, has peaks of 1.3 at 2.9 eV, 2.0 at 4.5 eV and 6.0 at 7.6 eV.", "The mean index rises by 0.2079 from 656 to 486 nm, for an Abbe number of 6.0, which doesn't count, since the crystal absorbs at or near those wavelengths.", "Sunlight (AM1.5G) offers 16.9 mA/cm² above the band gap of 1.90 eV, of which a film 500 nm thick on a mirror, with no reflection at its front, absorbs 6.1 by direct transitions. With only the radiative loss of a perfect absorber with that gap, a film's efficiency would be 8.9%. With so indirect a gap a real film also absorbs with a phonon's help, as silicon does, and could be far more efficient. That is as uncertain as the absorption near the edge.", "The shift exceeds the gap that it corrects, so the strength of the absorption near the edge is uncertain. Where that absorption is strong, the index is uncertain too, even at long wavelengths. In a magnet one shift for all transitions is crude, and those within an ion's own shell, which colour many such crystals, are missing.", "The remaining notes are on the crystal's structure and ground state.", "The crystal lies 6 meV per atom above another structure of this formula, one built by analogy with a form of Ca₂CrTaO₆, in space group P-1."]}, "run_times": {"this_property": ["HSE06 single point with band energies (40 atoms, 16 k-points, bands at 1 k-point, spin-polarised): 1.7 min on 32 vCPUs (Intel Xeon).", "r²SCAN+U single point with independent-particle optics (40 atoms, 96 k-points, 355 bands, k·p interpolation between the k-points, spin-polarised): 5.3 min on 16 vCPUs (AMD EPYC).", "r²SCAN+U single point with independent-particle optics (40 atoms, 96 k-points, 1 k-point for the optics, 130 empty bands, spin-polarised): 3.0 min on 16 vCPUs (AMD EPYC).", "Together these used 3.1 vCPU-hours."]}}